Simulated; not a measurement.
{"material": "PtGa", "space_group": "P2_13 (198)", "method": "Plane-wave PAW DFT in our DFT code, on a perfect, fully ordered crystal, which may really be disordered, or stable only at another pressure or temperature. The main method, r²SCAN, relaxed it at 0 K within its space group, and searched its primitive cell for a lower electronic or magnetic state. Its Fermi surface is in r²SCAN, PBEsol, LAK (the meta-GGA of Lebeda, Aschebrock and Kümmel), HSE06 and r²SCAN with spin–orbit coupling, all from that structure and any moments, with no further search. Spin–orbit coupling is left out unless it's named. The interpolated bands were cut into sheets at a row of energies, for a thermal mean at 295 K, and Chambers's formula was summed over the electrons' semiclassical orbits on them, without magnetic breakdown. Except in any section on phonons, the scattering isn't calculated. Every state is assumed to have either the same mean free path λ or the same relaxation time, whose size then cancels from the weak-field Hall coefficient.", "definitions": "The Hall tensor R is that of E = (R B) × J, and is negative for electrons. Its mean is a third of its trace. The Hall density is 1/|eR|, from that mean, and counts the carriers only for a single round pocket. ρλ is the resistivity times an equal path, and its mean is that of the mean conductivity. The Hall mobility is the size of the mean R over the mean resistivity, so in an anisotropic metal it mixes directions. It's left out where the anisotropy is extreme, or puts it above the mobility for every choice of axes. The ballistic conductance is per area of the named plane. x lies along a, y in the plane of a and b, and z at right angles to both.", "tests": "Our tests, as shares of a Hall tensor's largest component (or of 0.5e-10 m³/C, if that is more), for assumed scattering: in the main method, finer meshes and sheets moved about 4,000 metals' tensors at 0 K by a median 0.3%, about one in 100 by over 10%, and the worst by 56%. Our own sum over the triangles stands in for the orbits where the usual sheets failed, where ρλ differs over tenfold between directions, or where the tensors at 0 and 295 K lie very far apart. In PBEsol, VASP with BoltzTraP2 repeated 131 cells of up to 8 atoms within a median 2.5% for equal paths and 5% for equal times, though a tenth were over about 20% off, and the worst 73%. The finer settings moved the mean transverse magnetoresistance at 100 T nm by a median 0.3% of itself and up to 20%, where it's over 0.001%. HSE06's k-mesh is twice as coarse as the others', and neither it nor the phonons' meshes were tested.", "lab_check": "Our Hall coefficients missed their lab check, which was fixed beforehand for equal paths. In 15 nonmagnetic compounds at room temperature, two of them silicides and none an aluminide, the main method's differed from the measured ones by a median 59%, with one sign wrong, and 5 of 14 elements' signs were wrong too. For equal times the compounds' differed by 57%, with no sign wrong. With the phonons' own scattering they differed by 39%, with no sign wrong, in the 14 that gave a value. Most of the measurements are of films or were read off figures, and three doubtful ones were left out. Other studies of three of our worst misses, which we looked for only afterwards, differ from those used by up to tenfold and lie nearer to ours, so these figures may overstate our errors up to twofold.", "series": ["The Ga–Pt system: Hall coefficients"], "with_the_phonons'_scattering": {"method": "The linearised Boltzmann equation was solved at 295 K, at each functional's own 0 K lattice and without spin–orbit coupling, with harmonic phonons and their couplings from density-functional perturbation theory. It leaves out thermal expansion, anharmonicity, defects and all other scattering. The mean free path is ρλ over the resistivity, averaged over three axes.", "by_method": {"r²SCAN": {"Hall_coefficient_1e-10_m3_C": 3.88, "resistivity_uohm_cm": 27.5, "mean_free_path_nm": 9.48, "Hall_mobility_cm2_V_s": 14.0, "cell_lengths_A": [4.919, 4.919, 4.919]}}, "the_resistivity's_lab_check": "This method missed its lab check. At room temperature the main method differed from the measured phonon-limited resistivities of 10 compounds by a factor of 1.6 on average (7 too low). Studies of one compound can differ by 70%. It differed from 16 less certain values, most of which include defects' resistance, by a factor of 1.9 on average (15 too low)."}, "Hall_coefficient_at_295_K_for_assumed_scattering_1e-10_m3_C": {"r²SCAN": {"equal_mean_free_paths": 12.5, "equal_relaxation_times": 7.5}, "PBEsol": {"equal_mean_free_paths": 12.4, "equal_relaxation_times": 8.23}, "LAK": {"equal_mean_free_paths": 13.7, "equal_relaxation_times": 7.01}, "HSE06": {"equal_mean_free_paths": 13.2, "equal_relaxation_times": 7.0}, "r²SCAN with spin–orbit coupling": {"equal_mean_free_paths": 12.4, "equal_relaxation_times": 6.06}}, "its_mean_for_equal_paths": {"sign": "All 5 methods with a value have it positive, though they share that assumption.", "range_across_methods_1e-10_m3_C": 1.3, "as_percent_of_their_mean_size": 10.0}, "from_that_mean": {"r²SCAN": {"sign": "as of holes", "Hall_density_1e22_per_cm3": 0.499, "Hall_density_per_atom": 0.0743, "Hall_mobility_for_each_nm_of_path_cm2_V_s": 4.8}, "PBEsol": {"sign": "as of holes", "Hall_density_1e22_per_cm3": 0.504, "Hall_density_per_atom": 0.075, "Hall_mobility_for_each_nm_of_path_cm2_V_s": 4.76}, "LAK": {"sign": "as of holes", "Hall_density_1e22_per_cm3": 0.454, "Hall_density_per_atom": 0.0676, "Hall_mobility_for_each_nm_of_path_cm2_V_s": 5.01}, "HSE06": {"sign": "as of holes", "Hall_density_1e22_per_cm3": 0.474, "Hall_density_per_atom": 0.0706, "Hall_mobility_for_each_nm_of_path_cm2_V_s": 4.92}, "r²SCAN with spin–orbit coupling": {"sign": "as of holes", "Hall_density_1e22_per_cm3": 0.505, "Hall_density_per_atom": 0.0751, "Hall_mobility_for_each_nm_of_path_cm2_V_s": 4.21}}, "by_band_in_r²SCAN_for_equal_paths": {"about": "The bands near the Fermi level, upwards in energy, but for those with next to no part. Two that a screw axis sticks together on a face of the zone count as one.", "bands": [{"percent_of_the_conductivity": 66.3, "part_of_the_mean_Hall_coefficient_1e-10_m3_C": 17.8}, {"percent_of_the_conductivity": 33.7, "part_of_the_mean_Hall_coefficient_1e-10_m3_C": -5.29}]}, "magnetoresistance": {"about": "The rise of the resistivity in a field, in % and to no finer than 0.001, for equal paths. It depends only on the field times the path. A mean is over fields and currents along x, y and z. These values have no lab check.", "transverse_mean": {"r²SCAN": {"100 T nm": 1.7, "1000 T nm": 76.0}, "PBEsol": {"100 T nm": 1.7, "1000 T nm": 76.0}, "LAK": {"100 T nm": 1.8, "1000 T nm": 79.0}, "HSE06": {"100 T nm": 1.7, "1000 T nm": 78.0}, "r²SCAN with spin–orbit coupling": {"100 T nm": 2.2, "1000 T nm": 80.0}}, "longitudinal_mean": {"r²SCAN": {"100 T nm": 0.36, "1000 T nm": 9.2}, "PBEsol": {"100 T nm": 0.37, "1000 T nm": 9.0}, "LAK": {"100 T nm": 0.37, "1000 T nm": 9.5}, "HSE06": {"100 T nm": 0.4, "1000 T nm": 9.5}, "r²SCAN with spin–orbit coupling": {"100 T nm": 0.45, "1000 T nm": 6.8}}}, "Fermi_surface": {"r²SCAN": {"rho_lambda_1e-16_ohm_m2": 26.1, "mean_speed_1e5_m_s": 5.77, "ballistic_conductance_1e15_S_m2": {"(001)": 0.287, "(110)": 0.285, "(111)": 0.29}}, "PBEsol": {"rho_lambda_1e-16_ohm_m2": 26.0, "mean_speed_1e5_m_s": 5.48, "ballistic_conductance_1e15_S_m2": {"(001)": 0.287, "(110)": 0.285, "(111)": 0.291}}, "LAK": {"rho_lambda_1e-16_ohm_m2": 27.4, "mean_speed_1e5_m_s": 5.74, "ballistic_conductance_1e15_S_m2": {"(001)": 0.272, "(110)": 0.271, "(111)": 0.276}}, "HSE06": {"rho_lambda_1e-16_ohm_m2": 26.7, "mean_speed_1e5_m_s": 6.58, "ballistic_conductance_1e15_S_m2": {"(001)": 0.279, "(110)": 0.278, "(111)": 0.283}}, "r²SCAN with spin–orbit coupling": {"rho_lambda_1e-16_ohm_m2": 29.4, "mean_speed_1e5_m_s": 5.15, "ballistic_conductance_1e15_S_m2": {"(001)": 0.252, "(110)": 0.255, "(111)": 0.257}}}, "at_0_K": {"Hall_coefficient_1e-10_m3_C": {"r²SCAN": {"equal_mean_free_paths": 12.7, "equal_relaxation_times": 7.77}}, "largest_change_of_a_component_with_finer_meshes_and_sheets_in_r²SCAN": {"equal_mean_free_paths": {"1e-10_m3_C": 0.025, "percent_of_the_largest_component": 0.2}, "equal_relaxation_times": {"1e-10_m3_C": 0.011, "percent_of_the_largest_component": 0.1}}}, "copper_calculated_likewise": {"Hall_coefficient_at_295_K_1e-10_m3_C": {"with_the_phonons'_scattering": {"r²SCAN": -0.399, "PBEsol": -0.389, "RPBE": -0.477}, "equal_mean_free_paths": {"r²SCAN": -0.357, "PBEsol": -0.358, "LAK": -0.35, "HSE06": -0.375}, "equal_relaxation_times": {"r²SCAN": -0.452, "PBEsol": -0.453, "LAK": -0.444, "HSE06": -0.472}}, "transverse_magnetoresistance_at_100_T_nm_percent": {"r²SCAN": 0.027, "PBEsol": 0.027, "LAK": 0.027, "HSE06": 0.028}}, "structure_in_r²SCAN": {"conventional_cell": {"lengths_A": [4.9195, 4.9195, 4.9195], "angles_deg": [90.0, 90.0, 90.0]}, "primitive_vectors_A": [[4.9195, 0.0, 0.0], [0.0, 4.9195, 0.0], [0.0, 0.0, 4.9195]], "fractional_sites": [["Pt", 0.3514, 0.3514, 0.3514], ["Pt", 0.1486, 0.6486, 0.8514], ["Pt", 0.6486, 0.8514, 0.1486], ["Pt", 0.8514, 0.1486, 0.6486], ["Ga", 0.6571, 0.6571, 0.6571], ["Ga", 0.8429, 0.3429, 0.1571], ["Ga", 0.3429, 0.1571, 0.8429], ["Ga", 0.1571, 0.8429, 0.3429]]}, "run_times": ["r²SCAN relaxation of the crystal, with a search for lower electronic states, in our DFT code (8 atoms): 160 s on 32 vCPUs (Intel Xeon).", "r²SCAN Fermi sheets at 295 K, with their orbits in a magnetic field, in our DFT code (8 atoms): 46 s on 16 vCPUs (AMD EPYC).", "r²SCAN Fermi sheets at 0 K, with their orbits in a magnetic field, in our DFT code, 2 runs (8 atoms): 26 to 52 s each on 16 vCPUs (AMD EPYC, AMD EPYC 9755).", "PBEsol Fermi sheets at 295 K, with their orbits in a magnetic field, in our DFT code (8 atoms): 37 s on 16 vCPUs (AMD EPYC).", "LAK Fermi sheets at 295 K, with their orbits in a magnetic field, in our DFT code (8 atoms): 90 s on 16 vCPUs (Intel Xeon).", "HSE06 Fermi sheets at 295 K, with their orbits in a magnetic field, in our DFT code (8 atoms): 71 s on 16 vCPUs (Intel Xeon).", "r²SCAN with spin–orbit coupling Fermi sheets at 295 K, with their orbits in a magnetic field, in our DFT code (8 atoms): 129 s on 16 vCPUs (AMD EPYC).", "r²SCAN phonons and their Hall coefficient, in our DFT code (8 atoms): 1,924 s on 32 vCPUs (AMD EPYC)."]}